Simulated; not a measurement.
{"material": "Au(111) on Nb₂C(01−12) (anti-CdI₂ structure)", "family": "metal films on conducting carbides and nitrides", "design": {"metal": "Au(111)", "substrate": "Nb2C(01-12)"}, "interface": "Au(111) on Nb₂C(01−12) (anti-CdI₂ structure)", "metal_structure": "fcc", "model": "A clean film on a clean face, at 0 K. It is strained to a common cell with at least six of its atoms to a layer, and never to a smaller one or a multiple of that, even where the two lattices match, so it usually meets the face at many different sites. The work of adhesion is the work to part them, or twice the metal's surface energy if that is less. The contact angle follows from it by the Young–Dupré equation.", "method": "r²SCAN+rVV10 with PAW at 450 eV, in the DFT code. The learned potential PET-MAD searched for the face's reconstruction and the film's placing, and DFT relaxed the lowest that it found, with the ceramic's lower half held and the film's outer layers rigid. There is no dipole correction. Each material's crystal and surface energy, and an insulator's band edges, were calculated once beforehand, and aren't among this design's timed runs.", "check_against_measurements": {"summary": "The work of adhesion was compared with published wetting, mostly read at second hand (Samsonov 1980, Xiao 1996, Nicholas 1998, Frage 2002, and others). Nearly all is of liquid drops, whose works were divided by 0.78, the median ratio of the liquids' measured tensions to the calculated surface energies. Only six pairs on these crystals were scored, too few for a verdict. Changes between Ag, Cu, Co and Ni on TiN were 0.89 J/m² off, against 1.68 for predicting none. The one change of substrate was 2.7 J/m² off, against a single doubtful angle for Co on ZrN, so the least change is supported only for a change of metal. On TiN and TiC, Ag, Cu, Co and Sn came out 0.5 to 1.2 J/m² too high. Pairs that reacted in the laboratory or were disputed were left out, though some are allowed here, such as Co on TiC. The angle was not scored, and the height is unchecked. Those six are all on the rock salt structure. Two that were found later, Cu on Mo₂C and Ag on Ti₂SnC, were missed by 0.1 and 0.2 J/m². The second was calculated to wet fully, so its value is just twice silver's surface energy. The other structures are unchecked, as are films of Sb, Bi and compounds.", "properties": {"work of adhesion": {"bar": "missed, with an error in a change of 1.30 J/m² where at most 0.45 was allowed, on 4 independent changes where 8 were needed", "least_change_taken_as_resolved": "1.5 J/m²"}}}, "caution": "Some of these results are doubtful; see the notes after them.", "work_of_adhesion_J_per_m2": 2.45, "work_to_part_J_per_m2": 3.29, "work_to_part_before_sides_relax_J_per_m2": 4.33, "work_to_part_by_PET_MAD_J_per_m2": 2.63, "given_back_as_sides_relax_J_per_m2": {"film": 0.84, "ceramic": 0.19}, "contact_angle_degrees": 0, "metal_surface_energy_J_per_m2": 1.22, "ceramic_surface_energy_mean_of_both_faces_J_per_m2": 2.98, "first_layer_above_highest_ceramic_atom_angstrom": 1.92, "first_layer_to_nearest_ceramic_atom": {"Au–Nb": {"least_angstrom": 2.72, "mean_angstrom": 2.83, "film_atoms": 16, "film_atoms_near_the_least": 16, "near_means_within_angstrom": 0.35}, "Au–C": {"least_angstrom": 2.56, "mean_angstrom": 3.36, "film_atoms": 16, "film_atoms_near_the_least": 3, "near_means_within_angstrom": 0.35}}, "in_the_top_angstrom_of_a_cell_of_the_bare_face": "2 Nb and 1 C", "area_angstrom2": 114.9, "film_principal_strains": [0.033, -0.0447], "angle_as_laid_between_film_shortest_in_plane_bond_and_face_shortest_repeat_degrees": 18.6, "k_mesh": [3, 2, 1], "crystals": ["Nb₂C is indexed in P-3m1, with a = 3.127 Å, c = 4.972 Å, as DFT relaxed it. It started from the Materials Project's entry mp-2318, which PET-MAD relaxed first."], "structure_relaxed_by_PET_MAD": {"cell_angstrom": [[-6.254, 7.352, 0.0], [-9.381, -7.352, 0.0], [0.0, 0.0, 28.439]], "elements": ["Nb", "Nb", "Nb", "Nb", "Nb", "C", "C", "C", "C", "C", "Nb", "Nb", "Nb", "Nb", "Nb", "Nb", "Nb", "Nb", "Nb", "Nb", "C", "C", "C", "C", "C", "Nb", "Nb", "Nb", "Nb", "Nb", "Nb", "Nb", "Nb", "Nb", "Nb", "C", "C", "C", "C", "C", "Nb", "Nb", "Nb", "Nb", "Nb", "Nb", "Nb", "Nb", "Nb", "Nb", "C", "C", "C", "C", "C", "Nb", "Nb", "Nb", "Nb", "Nb", "Nb", "Nb", "Nb", "Nb", "Nb", "C", "C", "C", "C", "C", "Nb", "Nb", "Nb", "Nb", "Nb", "Au", "Au", "Au", "Au", "Au", "Au", "Au", "Au", "Au", "Au", "Au", "Au", "Au", "Au", "Au", "Au", "Au", "Au", "Au", "Au", "Au", "Au", "Au", "Au", "Au", "Au", "Au", "Au", "Au", "Au", "Au", "Au", "Au", "Au", "Au", "Au", "Au", "Au", "Au", "Au", "Au", "Au", "Au", "Au", "Au", "Au", "Au", "Au", "Au", "Au", "Au", "Au", "Au", "Au", "Au", "Au", "Au", "Au", "Au", "Au", "Au", "Au", "Au", "Au"], "positions_angstrom": [[-4.689, -1.923, 5.5], [-7.816, 5.429, 5.5], [-4.689, 5.429, 5.5], [-10.943, -1.923, 5.5], [-7.816, -1.923, 5.5], [-6.252, -3.408, 5.636], [-9.379, 3.944, 5.636], [-6.252, 3.944, 5.636], [-12.506, -3.408, 5.636], [-9.379, -3.408, 5.636], [-10.942, 2.507, 6.082], [-7.815, 2.507, 6.082], [-4.688, 2.507, 6.082], [-10.942, -4.845, 6.082], [-7.815, -4.845, 6.082], [-12.507, 0.142, 7.195], [-9.38, 0.142, 7.195], [-6.253, 0.142, 7.195], [-3.126, 0.142, 7.195], [-9.38, -7.21, 7.195], [-4.69, -1.37, 7.532], [-7.817, 5.982, 7.532], [-14.071, -1.37, 7.532], [-10.944, -1.37, 7.532], [-7.817, -1.37, 7.532], [-6.254, -2.864, 7.851], [-9.38, 4.488, 7.851], [-6.254, 4.488, 7.851], [-12.507, -2.864, 7.851], [-9.38, -2.864, 7.851], [-10.944, 2.136, 9.018], [-7.817, 2.136, 9.018], [-4.69, 2.136, 9.018], [-10.944, -5.215, 9.018], [-7.817, -5.215, 9.018], [-12.508, 0.628, 9.327], [-9.381, 0.628, 9.327], [-6.254, 0.628, 9.327], [-3.127, 0.628, 9.327], [-9.381, -6.724, 9.327], [-4.69, -0.874, 9.658], [-1.562, -0.877, 9.657], [-14.068, -0.879, 9.661], [-10.942, -0.877, 9.661], [-7.816, -0.873, 9.656], [-6.264, -3.223, 10.826], [-9.394, 4.13, 10.829], [-6.25, 4.124, 10.846], [-12.502, -3.228, 10.846], [-9.379, -3.225, 10.831], [-10.954, 2.636, 11.177], [-7.825, 2.638, 11.173], [-4.686, 2.635, 11.198], [-10.937, -4.721, 11.181], [-7.817, -4.72, 11.183], [-12.508, 1.115, 11.447], [-9.389, 1.126, 11.431], [-6.258, 1.131, 11.432], [-3.124, 1.126, 11.43], [-9.372, -6.234, 11.431], [-4.702, -1.244, 12.784], [-7.806, 6.089, 12.784], [-14.059, -1.279, 12.806], [-10.927, -1.266, 12.812], [-7.837, -1.242, 12.785], [-6.268, -2.691, 12.966], [-9.401, 4.649, 12.978], [-6.25, 4.616, 13.014], [-12.49, -2.737, 13.013], [-9.366, -2.716, 12.974], [-10.988, 3.206, 13.281], [-7.856, 3.215, 13.268], [-4.687, 3.187, 13.317], [-10.898, -4.171, 13.286], [-7.814, -4.155, 13.299], [-9.344, 0.861, 14.206], [-6.267, 0.754, 14.2], [-12.449, 0.632, 14.246], [-9.872, -1.377, 15.634], [-13.314, 5.787, 15.596], [-9.923, 3.112, 15.802], [-14.272, -1.184, 15.679], [-12.106, -3.1, 15.678], [-15.609, 3.087, 15.732], [-12.704, 2.911, 15.748], [-16.614, -4.48, 15.884], [-13.965, -5.15, 15.945], [-18.604, 0.81, 14.193], [-15.604, 0.759, 14.208], [-19.95, -1.168, 15.638], [-17.158, -1.242, 15.675], [-11.212, 2.655, 18.209], [-8.483, 1.74, 18.134], [-13.512, 0.85, 17.728], [-10.816, -0.048, 17.951], [-8.092, -0.974, 18.094], [-11.577, 5.405, 18.103], [-15.794, -0.996, 18.135], [-13.06, -1.863, 18.126], [-10.369, -2.824, 18.081], [-13.938, 3.604, 18.152], [-18.13, -2.818, 18.023], [-15.338, -3.743, 18.203], [-12.589, -4.663, 18.211], [-16.21, 1.709, 18.092], [-15.119, -6.562, 18.088], [-18.587, -0.073, 18.022], [-12.233, 3.918, 20.572], [-9.496, 2.999, 20.572], [-14.578, 2.08, 20.572], [-11.842, 1.161, 20.572], [-9.106, 0.242, 20.572], [-6.37, -0.677, 20.572], [-16.923, 0.242, 20.572], [-14.187, -0.677, 20.572], [-11.451, -1.596, 20.572], [-8.715, -2.515, 20.572], [-19.268, -1.596, 20.572], [-16.532, -2.515, 20.572], [-13.796, -3.434, 20.572], [-11.06, -4.353, 20.572], [-16.141, -5.272, 20.572], [-13.405, -6.19, 20.572], [-10.148, 1.468, 22.939], [-7.412, 0.549, 22.939], [-12.493, -0.37, 22.939], [-9.757, -1.289, 22.939], [-13.275, 5.144, 22.939], [-10.539, 4.225, 22.939], [-14.838, -2.208, 22.939], [-12.102, -3.127, 22.939], [-15.62, 3.306, 22.939], [-12.884, 2.387, 22.939], [-17.184, -4.046, 22.939], [-14.448, -4.965, 22.939], [-17.965, 1.468, 22.939], [-15.229, 0.549, 22.939], [-20.31, -0.37, 22.939], [-17.574, -1.289, 22.939]]}, "structure_relaxed_by_DFT": {"cell_angstrom": [[-6.254, 7.352, 0.0], [-9.381, -7.352, 0.0], [0.0, 0.0, 28.439]], "elements": ["Nb", "Nb", "Nb", "Nb", "Nb", "C", "C", "C", "C", "C", "Nb", "Nb", "Nb", "Nb", "Nb", "Nb", "Nb", "Nb", "Nb", "Nb", "C", "C", "C", "C", "C", "Nb", "Nb", "Nb", "Nb", "Nb", "Nb", "Nb", "Nb", "Nb", "Nb", "C", "C", "C", "C", "C", "Nb", "Nb", "Nb", "Nb", "Nb", "Nb", "Nb", "Nb", "Nb", "Nb", "C", "C", "C", "C", "C", "Nb", "Nb", "Nb", "Nb", "Nb", "Nb", "Nb", "Nb", "Nb", "Nb", "C", "C", "C", "C", "C", "Nb", "Nb", "Nb", "Nb", "Nb", "Au", "Au", "Au", "Au", "Au", "Au", "Au", "Au", "Au", "Au", "Au", "Au", "Au", "Au", "Au", "Au", "Au", "Au", "Au", "Au", "Au", "Au", "Au", "Au", "Au", "Au", "Au", "Au", "Au", "Au", "Au", "Au", "Au", "Au", "Au", "Au", "Au", "Au", "Au", "Au", "Au", "Au", "Au", "Au", "Au", "Au", "Au", "Au", "Au", "Au", "Au", "Au", "Au", "Au", "Au", "Au", "Au", "Au", "Au", "Au", "Au", "Au", "Au", "Au"], "positions_angstrom": [[-4.689, -1.923, 5.5], [-7.816, 5.429, 5.5], [-4.689, 5.429, 5.5], [-10.943, -1.923, 5.5], [-7.816, -1.923, 5.5], [-6.252, -3.408, 5.636], [-9.379, 3.944, 5.636], [-6.252, 3.944, 5.636], [-12.506, -3.408, 5.636], [-9.379, -3.408, 5.636], [-10.942, 2.507, 6.082], [-7.815, 2.507, 6.082], [-4.688, 2.507, 6.082], [-10.942, -4.845, 6.082], [-7.815, -4.845, 6.082], [-12.507, 0.142, 7.195], [-9.38, 0.142, 7.195], [-6.253, 0.142, 7.195], [-3.126, 0.142, 7.195], [-9.38, -7.21, 7.195], [-4.69, -1.37, 7.532], [-7.817, 5.982, 7.532], [-14.071, -1.37, 7.532], [-10.944, -1.37, 7.532], [-7.817, -1.37, 7.532], [-6.254, -2.864, 7.851], [-9.38, 4.488, 7.851], [-6.254, 4.488, 7.851], [-12.507, -2.864, 7.851], [-9.38, -2.864, 7.851], [-10.944, 2.136, 9.018], [-7.817, 2.136, 9.018], [-4.69, 2.136, 9.018], [-10.944, -5.215, 9.018], [-7.817, -5.215, 9.018], [-12.508, 0.628, 9.327], [-9.381, 0.628, 9.327], [-6.254, 0.628, 9.327], [-3.127, 0.628, 9.327], [-9.381, -6.724, 9.327], [-4.694, -0.88, 9.638], [-1.566, -0.884, 9.636], [-14.071, -0.887, 9.642], [-10.945, -0.884, 9.646], [-7.821, -0.879, 9.64], [-6.273, -3.2, 10.811], [-9.405, 4.147, 10.81], [-6.263, 4.136, 10.829], [-12.512, -3.211, 10.847], [-9.385, -3.21, 10.817], [-10.965, 2.649, 11.139], [-7.834, 2.651, 11.138], [-4.696, 2.644, 11.157], [-10.948, -4.709, 11.144], [-7.824, -4.708, 11.145], [-12.518, 1.129, 11.441], [-9.396, 1.141, 11.425], [-6.269, 1.136, 11.422], [-3.131, 1.136, 11.416], [-9.382, -6.227, 11.42], [-4.714, -1.224, 12.766], [-7.82, 6.11, 12.748], [-14.088, -1.261, 12.796], [-10.948, -1.26, 12.802], [-7.851, -1.215, 12.771], [-6.284, -2.675, 12.945], [-9.414, 4.656, 12.943], [-6.274, 4.624, 12.995], [-12.51, -2.732, 13.023], [-9.377, -2.709, 12.952], [-11.019, 3.2, 13.249], [-7.887, 3.209, 13.24], [-4.719, 3.182, 13.272], [-10.906, -4.188, 13.251], [-7.832, -4.162, 13.261], [-9.387, 0.872, 14.179], [-6.237, 0.761, 14.159], [-12.48, 0.665, 14.186], [-9.705, -1.448, 15.526], [-13.119, 5.756, 15.522], [-9.805, 3.145, 15.728], [-14.213, -1.034, 15.642], [-12.125, -2.967, 15.548], [-15.615, 3.094, 15.681], [-12.628, 2.92, 15.679], [-16.528, -4.576, 15.825], [-13.894, -5.121, 15.884], [-18.652, 0.796, 14.142], [-15.648, 0.81, 14.167], [-19.765, -1.32, 15.591], [-17.047, -1.182, 15.629], [-11.16, 2.654, 18.072], [-8.458, 1.76, 18.034], [-13.454, 0.886, 17.755], [-10.762, -0.049, 17.79], [-8.04, -0.947, 17.938], [-11.53, 5.407, 18.009], [-15.746, -1.006, 18.05], [-13.008, -1.846, 18.008], [-10.32, -2.811, 17.937], [-13.899, 3.638, 18.008], [-18.07, -2.775, 17.9], [-15.276, -3.74, 18.072], [-12.506, -4.622, 18.078], [-16.159, 1.693, 17.994], [-15.099, -6.561, 17.955], [-18.554, -0.02, 17.906], [-12.222, 3.918, 20.377], [-9.486, 2.999, 20.377], [-14.568, 2.08, 20.377], [-11.831, 1.161, 20.377], [-9.095, 0.242, 20.377], [-6.359, -0.677, 20.377], [-16.913, 0.242, 20.377], [-14.177, -0.677, 20.377], [-11.44, -1.596, 20.377], [-8.704, -2.515, 20.377], [-19.258, -1.596, 20.377], [-16.522, -2.515, 20.377], [-13.786, -3.434, 20.377], [-11.05, -4.353, 20.377], [-16.131, -5.272, 20.377], [-13.395, -6.191, 20.377], [-10.138, 1.467, 22.745], [-7.402, 0.548, 22.745], [-12.483, -0.371, 22.745], [-9.747, -1.29, 22.745], [-13.265, 5.143, 22.745], [-10.528, 4.224, 22.745], [-14.828, -2.209, 22.745], [-12.092, -3.128, 22.745], [-15.61, 3.305, 22.745], [-12.874, 2.386, 22.745], [-17.173, -4.047, 22.745], [-14.437, -4.966, 22.745], [-17.955, 1.467, 22.745], [-15.219, 0.548, 22.745], [-20.3, -0.371, 22.745], [-17.564, -1.29, 22.745]]}, "work_of_adhesion_is_capped": "The calculated work to part is larger than the metal's own work of cohesion, so the work of adhesion is the latter. The work to part is the interface's, and a margin of under about 0.1 J/m² doesn't settle which would break first.", "notes_on_the_results": {"warnings": ["The first layer's atoms have moved sideways against one another by 0.8 Å in rms, so that layer has turned or rearranged under the rest of the film, and the results are for that structure. In PET-MAD this placing takes 2.63 J/m² to part, against a median of 2.63 for all 16.", "The first layer has been pulled out of shape. For 4 of its 16 Au, the nearest atom of the film's other layers is 3.83 to 3.97 Å away, against 2.86 Å as it was laid. Parting the film just behind that layer wasn't calculated.", "In every placing that PET-MAD tried, some atom left its layer, so this interface is not abrupt."]}, "run_times": ["search of a film's placings with PET-MAD (139 atoms): 173 s on 16 vCPUs (AMD EPYC).", "r²SCAN+rVV10 relaxation of a slab, 6 runs (64 to 139 atoms): 57 to 1,578 s each on 16 vCPUs (AMD EPYC, Intel Xeon)."]}